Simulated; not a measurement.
{"formula": "YbCo2Al8", "space_group": "Pbam", "property": "optical response and colour of a metal", "method": {"name": "r²SCAN", "program": "dft", "known_error": "In our tests on 21 metals, its reflectance near 633 nm missed the measured one by 4 percentage points in the median, but by 19 to 28 in copper, TiN and AuAl₂, and in an earlier test by 38 in VN."}, "notes": ["The spectrum is that of independent particles, without local fields or spin–orbit coupling. The free electrons' damping isn't calculated, but taken as 0.1 eV. The transitions between bands are smeared by 0.1 eV, and their lifetimes, which would smooth peaks and dips, are left out.", "A reflectance is a flat surface's at normal incidence, and the colour is that of its mirror reflection in daylight. They and ε are means over polarisations. The film is free-standing and has that mean ε, and the sunlight is AM1.5G. The sphere is far smaller than the wavelength, and a value for a range is a mean over photon energy. The dip is the lowest clear local minimum from 390 to 750 nm, and its place is only rough.", "Correlation, which makes the electrons of a narrow f band heavier, is left out, so the real plasma energies are probably lower. r²SCAN misplaces the f levels of Yb, so the transitions from or to them are unreliable.", "The lowest plasmon is taken as the first energy at which ε₁ rises through zero with an ε₂ under 2, or under 5 if that zero is sharp. The strongest peak of energy loss can lie far higher. Over 8 eV ε₁ often grazes zero, so the plasmon can be many eV wide, and another zero could have counted. Its energy hasn't been tested against measurement.", "The remaining notes are on the crystal's structure and ground state.", "r²SCAN binds trivalent Yb too weakly, by about 0.6 eV for each Yb atom beyond its usual error, and divalent YbCl₂ by 0.4, in our tests against measurement. It also puts Yb's filled 4f levels too high, which narrows the gap of a compound of divalent Yb or closes it."], "structure": {"cell": {"a": 12.295, "b": 14.282, "c": 3.926}, "sites": [["Yb", "4g", 0.1585, 0.181, 0], ["Co", "4g", 0.0344, 0.593, 0], ["Co", "4g", 0.1502, 0.9023, 0], ["Al", "2a", 0, 0, 0], ["Al", "2d", 0, 0.5, 0.5], ["Al", "4g", 0.096, 0.7461, 0], ["Al", "4g", 0.1611, 0.4551, 0], ["Al", "4h", 0.0245, 0.8673, 0.5], ["Al", "4h", 0.0479, 0.3199, 0.5], ["Al", "4h", 0.1609, 0.6206, 0.5], ["Al", "4h", 0.1679, 0.0078, 0.5], ["Al", "4h", 0.2354, 0.8255, 0.5]], "relaxed_in": "r²SCAN", "starting_structure": "a measured one from the Crystallography Open Database"}, "values": {"unscreened_plasma_energy_of_free_electrons_eV": 2.52, "least_unscreened_plasma_energy_over_polarisations_eV": 1.26, "polarisation_of_plasmon_and_onset": "along c", "lowest_plasmon_eV": 16.38, "interband_onset_eV": null, "reflectance_percent": {"450 nm": 51, "550 nm": 53, "633 nm": 55, "650 nm": 55}, "permittivity_at_633_nm": {"ε1": 4.7, "ε2": 26}, "dip_in_reflectance": {"wavelength_nm": 500, "reflectance_percent": 51}, "interband_ε2": {"0.5 eV": 54, "0.75 eV": 38, "1 eV": 32, "1.25 eV": 32, "1.5 eV": 29, "2 eV": 25, "3 eV": 21, "5 eV": 9.0}, "colour_CIELAB": {"L*": 78, "a*": 2, "b*": 2, "C*": 2}, "sunlight_absorbed_by_an_opaque_piece_percent": 44, "daylight_through_a_10_nm_film_percent": 20, "width_of_hyperbolic_range_eV": 0.0, "absorption_of_a_small_sphere_in_water_um2_per_um3": {"400 to 700 nm": 11, "700 to 1350 nm": 4.2}, "mean_interband_ε2_from_800_to_2500_nm": 35}, "ground_state": {"method": "r²SCAN", "program": "dft", "energy_above_hull_meV_per_atom": 0, "magnetic_order": "none"}, "notes_on_the_results": {"notes": ["The free electrons' plasma energy is 2.52 eV (1.3 along a, 1.6 along b and 3.8 along c). The plasmon is given for light polarised along c, where the crystal conducts best. That polarisation's ε₁ first rises through zero at 0.84 eV, but with an ε₂ of 24 that is too damped to count as a plasmon. The lowest zero that is sharp, or has little loss, is the plasmon at 16.38 eV.", "For light polarised along c, the ε₂ of the transitions between bands is already over 1 at 0.3 eV, the lowest energy that is looked at, so no onset is given. A clear window, in which it stays under 1 just above the plasmon, is looked for only where the plasmon lies under 5 eV.", "At 633 nm, depending on the polarisation, it reflects 58% along a, 56% along b and 50% along c, a contrast of 8 points.", "The absorption of a small sphere of it in water has no strong, clear peak between 0.5 and 5 eV, but rises to 52 μm² per μm³ by 5 eV. The sphere's plasmon needs ε₁ near −3.5 and a small ε₂.", "From 0.3 eV, the lowest energy that is looked at, to 0.84 eV, ε₁ is negative for one polarisation and positive for another, and that is the widest of several such stretches. But to count as hyperbolic it has to be larger in size than ε₂ in both, and no such range is 0.05 eV wide. Within that stretch it comes nearest at 0.52 eV, where ε is 34 + 49i along a, −12 + 86i along b and −31 + 36i along c.", "The remaining notes are on the crystal's structure and ground state.", "Spin–orbit coupling takes the ground state's density of states at the Fermi level from 0.25 to 0.36 per eV per atom."]}, "run_times": {"this_property": ["r²SCAN single point with independent-particle optics (44 atoms, 108 k-points, 432 bands, k·p interpolation between the k-points): 3.1 min on 16 vCPUs (AMD EPYC)."]}}